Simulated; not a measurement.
{"material": "amorphous Zn₆₁In₃₃W₆ oxide", "family": "amorphous oxide semiconductors", "design": {"base": "Zn", "second": "W", "second_percent": 6, "third": "In", "third_percent": 33, "fourth": null, "fourth_percent": 0}, "nominal_atomic_percent": {"In": 14.44, "O": 56.24, "W": 2.63, "Zn": 26.7}, "method": "One cell of this glass, which learned potentials quenched from the melt and DFT then relaxed. One cell's values scatter about the glass's. Springs kept the hot anions from pairing. So fast a quench leaves more disorder than a real glass has, and the composition may really crystallise or unmix. VASP then calculated the cells in r²SCAN+rVV10 at one k-point, without spin. A cell counts as relaxed if no force is over 0.15 eV/Å. A learned potential proposes how the ions follow a strain or a field, and directions in which it slides are pinned. That can leave one cell's modulus a fifth too high. The moduli are Voigt's averages, an upper bound. Neighbours are counted within 1.32 times the cation's usual distance to its three nearest anions, and their means are over the cations. The mean bond length averages each kind of bond's median. The formation energy is from the elements' crystals and molecules, whose runs had their own cutoff and k-meshes, with no correction. The electrons' responses are plain r²SCAN's. The spectrum is of independent electrons on a finer mesh, with the empty bands raised by HSE06's shift. Tauc's line is fitted where α is 30,000 to 200,000 per cm, and no gap is given where it ends well below the cells' lowest transitions. The index is at 633 nm, from ε∞ in a finite field, with that spectrum's dispersion.", "check_against_measurements": {"summary": "Against measurements on dense films and bulk glasses of oxides and oxynitrides, this method's mean error, and its root-mean-square error in a change, were: density 1% low and 5% (45 cases); Young's modulus 18% low and 21% (29 cases); index 1% high and 3% (34 cases); dielectric constant κ 3% low and 37% (76 cases); Tauc gap 13% low and 23% (31 cases, and 1 with no value). Over amorphous materials of all sorts, they were 1% high and 2% for 50 bond lengths, and 1% high and 13% for 53 coordination numbers. No formation energy or thermal conductivity was compared.", "properties": {"density": {"bar": "met", "least_change_taken_as_resolved": "12%"}, "Young's modulus": {"bar": "missed, with an error in a change of 21% (23% among films), against a bar of 11% and 64% for predicting no change", "least_change_taken_as_resolved": "26%"}, "refractive index": {"bar": "missed, with an error in a change of 4.1% among films, against a bar of 3.5% and 19% for predicting no change", "least_change_taken_as_resolved": "7%"}, "dielectric constant κ": {"bar": "missed, with an error in a change of 37% (45% among films), against a bar of 15% and 90% for predicting no change", "least_change_taken_as_resolved": "57%"}, "mean bond length": {"bar": "missed, with an error in a change of 2.7% among films, against a bar of 2% and 22% for predicting no change", "least_change_taken_as_resolved": "4%"}, "mean coordination number": {"bar": "missed, with an error in a change of 13% (15% among films), against a bar of 10% and 69% for predicting no change", "least_change_taken_as_resolved": "17%"}}}, "atoms_in_the_cell": {"In": 16, "O": 58, "W": 2, "Zn": 28}, "density_g_per_cm3": 6.181, "youngs_modulus_gpa": 93.076, "mean_coordination": 4.696, "mean_bond_length_angstrom": 2.044, "formation_energy_ev_per_atom": -1.682, "bulk_modulus_gpa": 93.959, "shear_modulus_gpa": 34.863, "failures": [], "structure_from_the_learned_potential": {"cubic_cell_side_angstrom": 11.049, "positions_angstrom": {"In": [[1.517, 8.572, 9.102], [8.46, 9.575, 9.68], [5.949, 4.621, 10.92], [2.792, 2.208, 4.686], [7.029, 8.642, 6.772], [0.386, 4.9, 9.203], [10.976, 5.06, 2.131], [8.565, 1.719, 2.028], [5.301, 4.258, 2.902], [4.91, 2.834, 7.567], [9.613, 6.75, 7.482], [2.526, 0.242, 7.375], [6.141, 7.362, 4.003], [10.35, 10.345, 7.158], [8.445, 10.426, 4.233], [7.692, 1.353, 7.158]], "O": [[5.61, 3.088, 9.572], [10.168, 10.66, 9.256], [10.223, 1.508, 0.785], [0.321, 2.713, 8.983], [11.032, 7.073, 8.97], [2.305, 1.456, 0.226], [7.469, 5.754, 4.697], [1.95, 8.77, 3.325], [3.11, 10.169, 9.167], [6.99, 3.32, 6.996], [5.061, 1.008, 0.279], [10.914, 3.911, 5.383], [0.872, 8.522, 0.021], [6.476, 8.857, 8.864], [1.478, 3.732, 1.742], [9.496, 6.702, 2.43], [10.629, 6.826, 5.618], [4.766, 4.995, 7.285], [9.499, 1.068, 3.761], [3.012, 6.757, 1.461], [8.96, 8.837, 7.615], [6.198, 8.085, 2.027], [6.874, 5.339, 1.724], [4.145, 2.483, 3.105], [4.563, 5.927, 3.896], [1.0, 5.91, 3.676], [4.023, 9.389, 0.799], [4.339, 4.117, 1.03], [3.326, 7.648, 8.351], [7.301, 2.637, 0.463], [5.301, 7.948, 5.834], [9.322, 3.785, 2.216], [1.284, 1.439, 6.044], [2.41, 7.019, 5.44], [4.579, 1.75, 5.766], [1.338, 5.374, 7.25], [2.573, 4.251, 5.153], [7.053, 10.751, 5.952], [7.429, 10.997, 10.771], [2.438, 4.701, 9.846], [6.87, 2.918, 3.419], [7.767, 5.102, 9.997], [9.66, 1.196, 6.651], [3.165, 1.983, 8.252], [8.288, 1.999, 9.18], [10.529, 5.345, 0.068], [7.202, 0.089, 2.601], [6.061, 0.849, 8.511], [5.203, 6.504, 10.205], [4.753, 10.694, 3.532], [9.788, 4.677, 7.861], [10.505, 9.874, 5.038], [3.414, 10.155, 5.859], [8.481, 7.791, 10.751], [1.688, 0.936, 3.321], [1.192, 9.537, 7.273], [7.501, 6.602, 7.499], [7.9, 8.45, 4.649]], "W": [[1.01, 5.248, 5.493], [6.511, 1.444, 10.25]], "Zn": [[2.593, 4.996, 0.746], [7.046, 6.921, 9.435], [0.863, 1.841, 1.599], [2.154, 8.616, 1.374], [10.944, 2.632, 7.039], [3.924, 5.676, 5.746], [0.135, 0.697, 4.542], [7.846, 7.103, 1.456], [8.046, 4.491, 3.405], [8.205, 3.869, 8.562], [6.733, 5.172, 6.45], [9.205, 7.02, 4.282], [2.168, 2.639, 9.709], [4.71, 7.475, 0.799], [10.405, 7.321, 10.908], [2.753, 6.864, 3.396], [4.624, 8.951, 9.135], [3.438, 8.317, 6.476], [3.393, 10.967, 10.878], [2.867, 10.393, 3.738], [10.101, 1.452, 9.928], [3.656, 2.304, 1.265], [5.771, 1.347, 3.445], [3.76, 5.802, 8.846], [5.148, 10.911, 5.506], [5.668, 10.037, 1.891], [8.746, 4.415, 0.452], [0.799, 8.445, 4.95]]}}, "structure_relaxed_by_dft": {"cubic_cell_side_angstrom": 11.007, "positions_angstrom": {"In": [[1.463, 8.607, 9.067], [8.389, 9.567, 9.608], [5.88, 4.662, 10.849], [2.792, 2.209, 4.66], [6.99, 8.604, 6.74], [0.363, 4.865, 9.18], [10.961, 5.023, 2.106], [8.572, 1.7, 2.025], [5.418, 4.229, 2.893], [4.867, 2.828, 7.554], [9.569, 6.718, 7.445], [2.582, 0.27, 7.283], [6.151, 7.306, 3.983], [10.315, 10.34, 7.112], [8.437, 10.381, 4.223], [7.615, 1.322, 7.129]], "O": [[5.589, 3.098, 9.545], [10.158, 10.594, 9.214], [10.206, 1.406, 0.788], [0.305, 2.697, 8.962], [10.994, 7.037, 8.936], [2.298, 1.44, 0.254], [7.44, 5.668, 4.687], [1.89, 8.729, 3.397], [2.963, 10.208, 9.101], [6.937, 3.288, 6.966], [5.054, 1.135, 0.374], [10.836, 3.919, 5.33], [0.695, 8.574, 0.012], [6.441, 8.866, 8.788], [1.519, 3.691, 1.729], [9.548, 6.758, 2.35], [10.616, 6.803, 5.608], [4.742, 4.979, 7.28], [9.46, 1.105, 3.787], [2.865, 6.848, 1.453], [8.936, 8.819, 7.559], [6.151, 7.989, 2.019], [6.93, 5.265, 1.662], [4.193, 2.487, 3.127], [4.568, 5.881, 3.847], [1.015, 5.886, 3.642], [4.45, 9.398, 0.331], [4.327, 4.187, 1.085], [3.297, 7.677, 8.394], [7.361, 2.641, 0.452], [5.285, 7.871, 5.798], [9.348, 3.748, 2.3], [1.265, 1.441, 6.022], [2.427, 6.964, 5.457], [4.471, 1.642, 5.828], [1.337, 5.315, 7.236], [2.571, 4.23, 5.124], [7.009, 10.695, 5.898], [7.327, 10.916, 10.768], [2.411, 4.696, 9.832], [6.91, 2.809, 3.398], [7.713, 5.105, 9.937], [9.589, 1.213, 6.641], [3.128, 2.008, 8.235], [8.242, 1.951, 9.143], [10.435, 5.277, 0.069], [7.265, 0.025, 2.538], [5.999, 0.842, 8.516], [5.134, 6.516, 10.172], [4.773, 10.558, 3.376], [9.744, 4.631, 7.802], [10.444, 9.846, 4.995], [3.392, 10.069, 5.771], [8.386, 7.795, 10.698], [1.712, 0.926, 3.295], [1.164, 9.418, 7.128], [7.47, 6.586, 7.467], [7.891, 8.392, 4.615]], "W": [[1.013, 5.235, 5.469], [6.48, 1.463, 10.239]], "Zn": [[2.586, 5.04, 0.754], [6.974, 6.927, 9.389], [0.858, 1.789, 1.613], [1.571, 8.432, 1.584], [10.853, 2.665, 7.01], [3.952, 5.64, 5.707], [0.146, 0.702, 4.515], [7.82, 7.066, 1.448], [8.172, 4.288, 3.654], [8.169, 3.841, 8.555], [6.699, 5.148, 6.457], [9.28, 7.07, 4.201], [2.143, 2.624, 9.702], [4.594, 7.486, 0.823], [10.266, 7.251, 10.837], [2.782, 6.835, 3.43], [4.598, 8.96, 9.328], [3.474, 8.269, 6.524], [3.411, 10.968, 10.827], [2.889, 10.337, 3.672], [10.071, 1.434, 9.89], [3.556, 2.402, 1.317], [5.756, 1.257, 3.229], [3.697, 5.821, 8.806], [5.129, 10.828, 5.366], [5.838, 9.972, 1.669], [8.608, 4.411, 0.543], [0.883, 8.486, 5.188]]}}, "run_times": ["melt and quench on the learned potential PET-MAD-S 1.6 (with VASP's single points, to correct its pressure), 6 runs (101 to 104 atoms): 2,412 to 5,738 s each on 16 vCPUs (AMD EPYC, Intel Xeon).", "r²SCAN+rVV10 relaxation in VASP, 6 runs (101 to 104 atoms): 1,058 to 4,850 s each on 16 vCPUs (AMD EPYC, Intel Xeon).", "r²SCAN response to a field in VASP, 4 runs (101 to 102 atoms): 1,949 to 5,074 s each on 16 vCPUs (AMD EPYC, Intel Xeon).", "r²SCAN+rVV10 force constants in VASP, 4 runs (101 to 102 atoms): 1,994 to 2,540 s each on 16 vCPUs (AMD EPYC, Intel Xeon).", "r²SCAN+rVV10 elastic constants in VASP, 6 runs (101 to 104 atoms): 2,387 to 4,582 s each on 16 vCPUs (AMD EPYC, Intel Xeon).", "HSE06 levels in VASP, 4 runs (101 to 102 atoms): 208 to 629 s each on 16 vCPUs (AMD EPYC, Intel Xeon).", "r²SCAN optical spectrum in VASP, 4 runs (101 to 102 atoms): 1,183 to 1,654 s each on 16 vCPUs (Intel Xeon)."]}